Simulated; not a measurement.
{"formula": "Li3Sr3La5O12", "space_group": "Pm", "property": "spin–orbit splittings at the band edges", "method": {"name": "r²SCAN with spin–orbit coupling", "program": "dft", "known_error": "In our tests on 11 semiconductors with no atom heavier than tellurium, r²SCAN's split-off energies were typically 5% under the measured ones (in Carrier and Wei, arXiv:cond-mat/0403409), while its gaps are usually too narrow, and its spin splittings have had only one test against measurement (Sakano et al., arXiv:1205.3005)."}, "notes": ["The bands, and so the gap, were made self-consistent with spin–orbit coupling, with no atom moved.", "Coordinates of k are in the reciprocal axes of the conventional cell.", "The remaining notes are on the crystal's structure and ground state.", "The gap in r²SCAN is typically 20 to 30% too narrow, by our tests."], "values": {"r²SCAN_gap_without_the_coupling_eV": 3.35, "r²SCAN_gap_with_the_coupling_eV": 3.34, "valence_top_at": "zone-boundary point k = (0.5, 0.5, −0.5)", "conduction_bottom_at": "Γ", "valence_spin_splitting_meV": 0, "valence_spin_splitting_coefficient_α_eV_Å": "under 0.05", "conduction_spin_splitting_meV": 0, "conduction_spin_splitting_coefficient_α_eV_Å": "under 0.05"}, "structure": {"cell": {"a": 6.885, "b": 3.571, "c": 13.528, "beta": 90.25}, "sites": [["Li", "1a", 0, 0, 0], ["Li", "1a", 0.493, 0, 0.2325], ["Li", "1b", 0.7472, 0.5, 0.5042], ["Sr", "1a", 0.0434, 0, 0.598], ["Sr", "1a", 0.5226, 0, 0.6489], ["Sr", "1b", 0.2064, 0.5, 0.1496], ["La", "1a", 0.3601, 0, 0.8963], ["La", "1a", 0.8732, 0, 0.3279], ["La", "1b", 0.3629, 0.5, 0.4091], ["La", "1b", 0.7031, 0.5, 0.0797], ["La", "1b", 0.8705, 0.5, 0.822], ["O", "1a", 0.0836, 0, 0.7824], ["O", "1a", 0.246, 0, 0.2981], ["O", "1a", 0.4459, 0, 0.0907], ["O", "1a", 0.6131, 0, 0.4573], ["O", "1a", 0.7473, 0, 0.9439], ["O", "1a", 0.9262, 0, 0.1419], ["O", "1b", 0.1218, 0.5, 0.9701], ["O", "1b", 0.3097, 0.5, 0.5758], ["O", "1b", 0.5013, 0.5, 0.8088], ["O", "1b", 0.6271, 0.5, 0.2585], ["O", "1b", 0.7991, 0.5, 0.6434], ["O", "1b", 0.9842, 0.5, 0.4282]], "relaxed_in": "r²SCAN", "starting_structure": "a calculated one from the Alexandria database"}, "ground_state": {"method": "r²SCAN", "program": "dft", "energy_above_hull_meV_per_atom": 25, "magnetic_order": "none"}, "notes_on_the_results": {"notes": ["Without the coupling, neither edge is a threefold level that lies clear of the other bands, so no split-off energy is given.", "Spins at the valence edge: the band's two branches lie within 1 meV of each other. Near the zone-boundary point k = (0.5, 0.5, −0.5) they have no splitting that is linear in k, or one with a coefficient under 0.05 eV Å. The fit gives about 0.041, which is too small to be resolved here.", "Spins at the conduction edge: the band's two branches lie within 1 meV of each other. Near Γ they have no splitting that is linear in k, or one with a coefficient under 0.05 eV Å. The fit gives about 0.016, which is too small to be resolved here."]}, "run_times": {"this_property": ["r²SCAN+SOC single point with band energies (23 atoms, 30 k-points, with a search for the band edges over many further k-points): 2.6 min on 16 vCPUs (Intel Xeon)."]}}